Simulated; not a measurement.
{"formula": "Sr10CuFe4O20", "space_group": "I4/m", "property": "band gap", "method": {"name": "HSE06, without phonons or spin–orbit coupling", "program": "dft", "known_error": "In our tests HSE06 and r²SCAN disagreed on which magnets are half-metals, as on Co₂MnSi and Co₂FeSi, and we have no test of one spin's gap against measurement."}, "notes": ["HSE06 exaggerates a metal's splitting of the spins, and can make a half-metal of one that really has no such gap, or no moments.", "The calculation keeps the crystal's symmetry, so it could miss a gap that needs orbitals or charges to order, or atoms to pair.", "The remaining notes are on the crystal's structure and ground state.", "r²SCAN binds monovalent Cu in oxides too weakly against divalent Cu and the metal, by about 0.1 eV for each Cu atom in our test against measurement. So it makes Cu₂O unstable against CuO and Cu, though the real one is stable.", "r²SCAN+U can choose the wrong magnetic order, or give one to a crystal that really has none."], "caution": "Some of these results are doubtful; see the notes after them.", "structure": {"cell": {"a": 8.63, "c": 12.342}, "sites": [["Sr", "4e", 0, 0, 0.3568], ["Sr", "16i", 0.0988, 0.2977, 0.1419], ["Cu", "2a", 0, 0, 0], ["Fe", "8h", 0.2, 0.6006, 0], ["O", "4c", 0, 0.5, 0], ["O", "4e", 0, 0, 0.1559], ["O", "8h", 0.1036, 0.7938, 0], ["O", "8h", 0.3004, 0.4012, 0], ["O", "16i", 0.0983, 0.2991, 0.3436]], "relaxed_in": "r²SCAN+U (U = 2.5 eV on Fe)", "starting_structure": "a guess, made by putting other elements into another crystal's structure, and relaxing or resizing it with learned potentials"}, "values": {"band_gap_eV": 0.0, "gap_of_one_spin_eV": 2.29, "sizes_of_the_largest_moments_within_atomic_spheres_μB": {"Fe": 3.26, "Cu": 0.96, "O": 0.13}}, "ground_state": {"method": "r²SCAN+U", "program": "dft", "energy_above_hull_meV_per_atom": 4, "band_gap_eV": 0.0, "magnetic_order": "ferromagnetic", "kind_of_order_is_decided_in_this_method": false}, "notes_on_the_results": {"notes": ["It is a half-metal in HSE06: the minority spin has a gap of 2.29 eV, with the Fermi level about 0.7 eV above the gap's lower edge.", "The moments change markedly in HSE06: one on Cu is 0.96 μB, against 0.03 μB in r²SCAN+U.", "In r²SCAN+U it is a half-metal too.", "HSE06's run for the gap ends with other moments than the ground state's: the net moment per formula unit goes from 15.00 to 13.00 μB, the moment on one Cu goes from 0.04 to 0.96 μB and some moments are opposed to the others.", "The remaining notes are on the crystal's structure and ground state.", "The magnetic order is undecided, since the lowest states are too close to rank with confidence.", "The crystal comes out as a metal with its U, which suits insulators: a U favours moments, and an order of charges or orbitals that would open a gap can be missed."]}, "run_times": {"this_property": ["HSE06 single point with band energies, 2 runs (35 atoms, 4×4×4 k-mesh, bands at 8 k-points, spin-polarised): 3.5 to 5.2 min each on 32 vCPUs (Intel Xeon).", "PBEsol+U single point, 6 runs (35 atoms, 2×2×2 k-mesh, spin-polarised): 21 to 38 s each on 4 vCPUs (Intel Xeon), summing to 2.8 min.", "PBEsol+U search for the lowest filling of the orbitals (35 atoms, 2×2×2 k-mesh, spin-polarised, light settings): 6.3 min on 4 vCPUs (Intel Xeon).", "Together these used 5.3 vCPU-hours."]}}